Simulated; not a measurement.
{"material": "amorphous SiO₂/largely crystalline HfO₂ with an oxide layer of 50% Sc and 50% Zr", "family": "dipole layers between amorphous silica and largely crystalline hafnia", "design": {"dopant": "Sc", "codopant": "Zr", "share": 50}, "added_cations_1e14_per_cm2": {"Sc": 3.63, "Zr": 3.63}, "method": "Learned potentials made this structure. NEP89 quenched the two films, and PET-MAD relaxed them, and then, with every mass set to 25 u, melted the middle of the stack at 5000 K, held it at 3200 K for 4.5 ps, cooled it to 1400 K in 9 ps and then to 100 K, and relaxed it. r²SCAN at 500 eV (PAW, Γ point, dipole correction) then relaxed it for up to 12 steps, towards 0.12 eV/Å. Atoms tagged 0 stayed where the potentials put them, and those tagged 2 moved as one body. The undoped stacks' and crystalline oxides' values were calculated beforehand in the DFT code, with the same PAW files. A threshold shift is the vacuum step of a blank, which is the same stack with a layer of HfO₂, less this stack's.", "check_against_measurements": "This method missed its check: for six elements, differences between mean shifts were 0.32 V off, where 0.25 was allowed and predicting no change gives 0.44. That supports a large change's direction, and not its size. The other quantities are unchecked. Measured with Sc alone, in other stacks: −0.05 V for a whole film of its oxide, with fixed charge taken out (Adachi et al., ECS Transactions 11(4), 157, 2007). No measured shift was compared for Zr.", "limits": "There is no silicon channel, gate metal or fixed charge, and the layer was put at the interface by hand. The potentials have no explicit long-range electrostatics. PET-MAD's energies favour large dipoles more than r²SCAN's do, so it probably exaggerates differences between layers. The slab's free faces can set its gap. The melt's height is fixed by an assumed volume for each oxide, which the added thickness mostly repeats.", "note": "This is one small glass. Its step scatters from glass to glass by 0.6 to 1.2 V, depending on the layer, so only the mean of many is a prediction. A state's shares are as the DFT code divides it among the atoms, and another division would give other shares.", "zero_of_the_shifts": "The blank only adds HfO₂ to HfO₂, which should shift nothing, yet its vacuum step lies 0.26 ± 0.05 V from that of the stack with no layer, for an unknown cause. So the zero of these shifts is unsure by about that much, and those from the blank were mostly more negative than the measured ones. This layer's mean shift is negative from the blank and positive from the stack with no layer, so the calculation doesn't show which way it moves a threshold.", "threshold_shift_of_all_cells_V": {"mean": -0.01, "standard_error": 0.059, "cells": 127, "mean_from_the_stack_with_no_layer": 0.251}, "r2SCAN": {"vacuum_step_hafnia_less_silica_eV": -2.692, "slab_gap_eV": 3.227, "highest_filled_state_shares": {"Si": 0.04, "O": 0.96, "Hf": 0.0, "Zr": 0.0, "Sc": 0.0}, "lowest_empty_state_shares": {"Si": 0.0, "O": 0.4, "Hf": 0.58, "Zr": 0.0, "Sc": 0.02}, "threshold_shift_V": 0.897, "largest_force_left_eV_per_angstrom": 0.102, "dopants": {"Sc": {"effective_coordination_number": 5.1, "oxygen_bond_angstrom": 2.085, "share_of_its_oxygens_on_Si": 0.16, "share_of_its_oxygens_on_Hf": 0.68}, "Zr": {"effective_coordination_number": 4.92, "oxygen_bond_angstrom": 2.06, "share_of_its_oxygens_on_Si": 0.38, "share_of_its_oxygens_on_Hf": 0.31}}, "Si_O_Si_bridges": 42, "oxygens_on_one_Si": 11, "O_O_bonds": 0}, "structure_from_the_learned_potentials": {"cell_angstrom": [10.5, 10.5, 29.0], "elements": "Si O O Si O O Si O O O O O O O O O O O Si Si O Si O O O O Si Si O O Si O O Si Si O Si O Si Si O O O O Si Si O O O O O O O Si Si O O O Si Si Si O O Si O O O Si O O O Si O O O O Hf O O O O Hf O O O O Hf O O O O O O Hf O Hf O O Hf O O O O Hf Hf Hf Hf Hf O Hf Hf Hf Hf O Hf Hf Hf O Hf O O O O Hf O Hf O O O O O O O O O O Hf O O Hf O Hf O O O O O Zr O O Zr O O Sc Zr O O O Sc O O Zr O Sc O Sc", "tags": "0010011010001101100100001001101110110010011110000110110111001001011101011112112111121122221212222122122211212111212211221112211122121222112221121111111111111111111111", "positions_angstrom": [[9.808, 4.388, 6.113], [6.827, 3.411, 7.906], [9.45, 7.191, 12.021], [0.954, 9.727, 6.56], [6.502, 7.398, 5.564], [3.605, 8.322, 9.692], [3.045, 4.53, 9.436], [2.878, 5.903, 8.468], [8.237, 7.681, 9.892], [0.759, 0.532, 5.574], [5.803, 4.938, 6.116], [9.678, 7.114, 7.568], [0.984, 5.856, 12.739], [4.215, 1.766, 11.407], [9.866, 4.404, 7.727], [1.458, 7.772, 11.106], [9.492, 1.455, 12.005], [4.779, 7.23, 7.401], [6.358, 0.833, 6.548], [8.381, 0.524, 11.15], [8.28, 4.0, 5.718], [10.03, 7.358, 6.005], [0.396, 3.266, 5.62], [7.738, 0.859, 7.447], [4.332, 0.464, 17.944], [0.888, 8.255, 5.879], [6.811, 3.658, 6.31], [8.149, 7.981, 11.486], [3.977, 7.524, 12.163], [4.859, 0.7, 7.264], [0.121, 4.339, 9.171], [3.097, 8.914, 16.34], [8.002, 6.018, 15.098], [3.263, 0.778, 7.698], [5.745, 4.197, 9.128], [5.377, 6.862, 14.348], [3.914, 7.117, 8.744], [10.159, 9.804, 7.582], [5.8, 2.236, 11.561], [6.037, 6.415, 6.759], [4.265, 3.652, 8.725], [2.981, 4.608, 11.09], [5.211, 5.781, 9.45], [1.638, 3.824, 8.986], [5.366, 7.8, 13.04], [0.844, 1.93, 6.425], [7.196, 6.24, 7.918], [6.655, 10.052, 5.567], [10.175, 5.834, 5.438], [1.489, 1.419, 10.864], [0.075, 5.701, 10.102], [2.39, 1.992, 6.988], [2.958, 9.93, 11.588], [3.016, 0.862, 10.822], [7.415, 8.677, 5.961], [8.383, 9.556, 11.794], [9.958, 3.161, 10.1], [3.31, 0.713, 9.272], [9.21, 0.554, 8.094], [8.287, 7.394, 8.336], [0.207, 2.303, 11.231], [6.299, 2.237, 5.703], [8.869, 8.301, 5.317], [2.96, 8.361, 11.218], [10.222, 1.77, 7.624], [8.399, 3.694, 13.775], [6.137, 3.492, 10.558], [8.057, 4.427, 15.16], [7.6, 8.695, 7.604], [9.06, 0.437, 9.684], [2.43, 9.941, 7.228], [0.359, 6.594, 11.466], [4.227, 3.928, 17.027], [7.911, 3.148, 18.356], [7.62, 8.296, 18.51], [6.3, 9.037, 23.672], [6.282, 4.324, 17.889], [2.752, 7.963, 19.862], [2.802, 9.04, 23.674], [0.865, 5.577, 17.894], [1.084, 8.331, 18.019], [9.614, 9.238, 18.16], [9.98, 2.742, 19.584], [4.546, 6.634, 21.669], [6.269, 5.767, 19.894], [4.883, 8.63, 18.786], [4.545, 2.636, 23.246], [9.798, 6.598, 23.631], [1.048, 9.359, 21.86], [2.798, 3.785, 23.683], [5.772, 6.213, 17.304], [6.296, 1.344, 23.616], [1.444, 3.355, 14.859], [2.799, 10.474, 22.14], [1.04, 1.389, 21.661], [6.3, 10.475, 22.144], [4.544, 1.384, 21.66], [2.528, 6.063, 14.959], [9.8, 10.478, 22.146], [9.8, 9.042, 23.678], [9.789, 5.4, 19.975], [4.549, 9.357, 21.855], [8.049, 1.388, 21.664], [4.55, 7.89, 23.25], [1.114, 1.561, 19.465], [8.248, 1.518, 19.525], [1.046, 2.636, 23.251], [2.63, 4.352, 18.18], [6.293, 3.785, 23.673], [1.055, 6.876, 19.552], [8.157, 6.691, 19.611], [9.76, 4.158, 18.089], [8.051, 7.891, 23.251], [8.225, 5.644, 17.857], [6.296, 5.225, 22.15], [2.797, 5.226, 22.156], [4.452, 6.826, 19.358], [1.346, 0.402, 17.798], [1.049, 7.893, 23.256], [9.796, 1.346, 23.621], [4.111, 4.156, 14.157], [2.749, 0.228, 20.042], [5.915, 0.902, 15.887], [9.798, 5.228, 22.157], [8.052, 6.637, 21.668], [2.932, 9.431, 18.382], [9.889, 0.215, 19.951], [6.36, 0.532, 19.894], [8.049, 4.111, 21.863], [8.052, 9.359, 21.858], [2.778, 5.404, 19.96], [2.799, 6.598, 23.627], [8.255, 0.297, 17.946], [2.794, 1.343, 23.611], [1.048, 4.112, 21.868], [6.302, 6.595, 23.621], [7.436, 7.309, 16.479], [9.37, 3.847, 16.041], [4.544, 4.108, 21.858], [8.046, 2.639, 23.25], [9.796, 3.788, 23.683], [4.49, 1.591, 19.597], [2.78, 2.765, 19.515], [1.044, 6.639, 21.673], [6.717, 7.576, 12.125], [6.172, 8.842, 16.273], [5.224, 9.346, 13.528], [1.734, 1.642, 16.03], [9.251, 8.243, 16.521], [5.985, 2.399, 13.135], [2.394, 4.539, 13.156], [6.637, 3.899, 15.849], [1.122, 3.006, 17.628], [6.299, 9.994, 17.918], [4.684, 9.979, 15.312], [9.806, 7.946, 19.744], [5.46, 3.227, 19.298], [0.746, 3.204, 12.472], [4.404, 5.616, 15.539], [0.116, 1.086, 15.108], [6.887, 1.093, 11.084], [10.122, 2.752, 14.152], [3.421, 1.188, 15.082], [5.219, 2.546, 14.889], [3.274, 6.366, 17.644], [1.896, 7.2, 16.386]]}, "structure_after_r2SCAN": {"cell_angstrom": [10.5, 10.5, 29.0], "elements": "Si O O Si O O Si O O O O O O O O O O O Si Si O Si O O O O Si Si O O Si O O Si Si O Si O Si Si O O O O Si Si O O O O O O O Si Si O O O Si Si Si O O Si O O O Si O O O Si O O O O Hf O O O O Hf O O O O Hf O O O O O O Hf O Hf O O Hf O O O O Hf Hf Hf Hf Hf O Hf Hf Hf Hf O Hf Hf Hf O Hf O O O O Hf O Hf O O O O O O O O O O Hf O O Hf O Hf O O O O O Zr O O Zr O O Sc Zr O O O Sc O O Zr O Sc O Sc", "tags": "0010011010001101100100001001101110110010011110000110110111001001011101011112112111121122221212222122122211212111212211221112211122121222112221121111111111111111111111", "positions_angstrom": [[9.808, 4.388, 6.113], [6.827, 3.411, 7.906], [9.471, 7.244, 12.016], [0.954, 9.727, 6.56], [6.502, 7.398, 5.564], [3.602, 8.328, 9.682], [3.045, 4.534, 9.395], [2.878, 5.903, 8.468], [8.312, 7.739, 9.869], [0.759, 0.532, 5.574], [5.803, 4.938, 6.116], [9.678, 7.114, 7.568], [0.895, 5.792, 12.717], [4.202, 1.777, 11.393], [9.866, 4.404, 7.727], [1.482, 7.735, 11.122], [9.508, 1.508, 11.964], [4.779, 7.23, 7.401], [6.358, 0.833, 6.548], [8.389, 0.56, 11.136], [8.28, 4.0, 5.718], [10.03, 7.358, 6.005], [0.396, 3.266, 5.62], [7.738, 0.859, 7.447], [4.408, 0.737, 17.575], [0.888, 8.255, 5.879], [6.811, 3.658, 6.31], [8.199, 8.04, 11.445], [4.005, 7.558, 12.145], [4.859, 0.7, 7.264], [0.115, 4.349, 9.159], [3.212, 9.18, 15.949], [8.146, 6.274, 14.732], [3.263, 0.778, 7.698], [5.746, 4.211, 9.101], [5.56, 7.141, 14.274], [3.914, 7.117, 8.744], [10.159, 9.804, 7.582], [5.801, 2.242, 11.492], [6.037, 6.415, 6.759], [4.265, 3.652, 8.725], [3.032, 4.695, 11.032], [5.214, 5.794, 9.428], [1.633, 3.818, 9.005], [5.438, 7.944, 12.885], [0.844, 1.93, 6.425], [7.196, 6.24, 7.918], [6.655, 10.052, 5.567], [10.175, 5.834, 5.438], [1.465, 1.348, 10.748], [0.056, 5.712, 10.081], [2.39, 1.992, 6.988], [2.933, 9.934, 11.588], [3.015, 0.854, 10.795], [7.415, 8.677, 5.961], [8.408, 9.603, 11.81], [9.93, 3.161, 10.046], [3.372, 0.679, 9.268], [9.21, 0.554, 8.094], [8.287, 7.394, 8.336], [0.23, 2.286, 11.124], [6.299, 2.237, 5.703], [8.869, 8.301, 5.317], [2.96, 8.369, 11.199], [10.222, 1.77, 7.624], [8.46, 3.867, 13.481], [6.138, 3.512, 10.527], [8.171, 4.688, 14.825], [7.6, 8.695, 7.604], [9.08, 0.438, 9.684], [2.43, 9.941, 7.228], [0.342, 6.585, 11.449], [4.419, 4.159, 16.809], [8.103, 3.407, 17.959], [7.758, 8.585, 18.135], [6.454, 9.306, 23.277], [6.478, 4.601, 17.642], [2.904, 8.203, 19.456], [2.956, 9.308, 23.279], [1.006, 5.836, 17.507], [1.226, 8.573, 17.622], [9.764, 9.52, 17.751], [10.114, 3.014, 19.257], [4.701, 6.903, 21.275], [6.438, 6.001, 19.527], [5.012, 8.908, 18.373], [4.699, 2.905, 22.851], [9.952, 6.867, 23.236], [1.203, 9.628, 21.466], [2.952, 4.054, 23.288], [5.893, 6.501, 17.06], [6.45, 1.612, 23.222], [1.554, 3.534, 14.658], [2.953, 10.743, 21.746], [1.195, 1.657, 21.266], [6.455, 10.743, 21.749], [4.698, 1.652, 21.265], [2.668, 6.283, 14.63], [9.954, 10.747, 21.752], [9.954, 9.31, 23.284], [9.943, 5.68, 19.589], [4.704, 9.626, 21.46], [8.203, 1.656, 21.27], [4.704, 8.159, 22.856], [1.243, 1.829, 19.113], [8.377, 1.786, 19.142], [1.2, 2.905, 22.856], [2.75, 4.603, 17.83], [6.447, 4.054, 23.279], [1.197, 7.143, 19.154], [8.314, 6.994, 19.222], [9.913, 4.419, 17.746], [8.205, 8.159, 22.856], [8.366, 5.919, 17.498], [6.451, 5.494, 21.755], [2.951, 5.494, 21.761], [4.629, 7.094, 18.908], [1.412, 0.618, 17.475], [1.203, 8.161, 22.861], [9.951, 1.615, 23.226], [4.247, 4.362, 14.009], [2.88, 0.476, 19.667], [6.068, 1.108, 15.714], [9.953, 5.497, 21.762], [8.206, 6.905, 21.274], [3.062, 9.682, 18.011], [10.017, 0.487, 19.582], [6.507, 0.746, 19.508], [8.203, 4.379, 21.469], [8.207, 9.628, 21.463], [2.933, 5.661, 19.564], [2.953, 6.866, 23.232], [8.428, 0.592, 17.553], [2.949, 1.612, 23.217], [1.202, 4.381, 21.474], [6.456, 6.864, 23.226], [7.539, 7.566, 16.098], [9.5, 4.132, 15.705], [4.698, 4.376, 21.464], [8.201, 2.908, 22.856], [9.95, 4.056, 23.288], [4.635, 1.846, 19.22], [2.946, 3.02, 19.152], [1.199, 6.908, 21.278], [6.739, 7.61, 11.972], [6.299, 9.104, 15.914], [5.326, 9.534, 13.209], [1.862, 1.829, 15.737], [9.359, 8.496, 16.147], [6.037, 2.439, 13.052], [2.497, 4.656, 13.022], [6.779, 4.2, 15.59], [1.246, 3.232, 17.324], [6.451, 10.327, 17.487], [4.811, 10.225, 14.974], [9.964, 8.225, 19.344], [5.766, 3.391, 19.02], [0.866, 3.208, 12.298], [4.518, 5.855, 15.34], [0.233, 1.269, 14.855], [6.885, 1.095, 11.028], [10.18, 2.941, 13.931], [3.578, 1.432, 14.807], [5.334, 2.791, 14.777], [3.399, 6.614, 17.222], [1.989, 7.468, 15.974]]}, "run_times": ["melt and quench of 2 cells with the learned potential PET-MAD, 64 runs (166 atoms): 2,042 to 5,586 s each on 4 vCPUs (AMD EPYC, Intel Xeon).", "r²SCAN relaxation, 128 runs (166 atoms): 121 to 901 s each on 16 vCPUs (AMD EPYC, Intel Xeon).", "HSE06 single point, 4 runs (166 atoms): 577 to 1,641 s each on 16 vCPUs (AMD EPYC, Intel Xeon)."]}